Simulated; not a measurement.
{"formula": "MnPd3Al2", "space_group": "P4/mmm", "property": "magnetic moments under pressure", "method": {"name": "r²SCAN, from cells of slightly less and more volume with the shape and atoms relaxed, at 0 K", "program": "dft", "known_error": "In our tests of r²SCAN on three strongly magnetic metals, the net moment's fall with pressure was within 12% of the measured one in two of them, but three times too small in YFe₂, and in 29 crystals whose d ln m/d ln V was 1 or more, another meta-GGA found no magnetic order in half, and typically differed by a factor of two in the rest."}, "notes": ["The remaining notes are on the crystal's structure and ground state.", "r²SCAN can give a metal moments that are too large, or that the real one lacks, and can choose the wrong order."], "structure": {"cell": {"a": 2.997, "c": 9.672}, "sites": [["Mn", "1a", 0, 0, 0], ["Pd", "1d", 0.5, 0.5, 0.5], ["Pd", "2h", 0.5, 0.5, 0.1831], ["Al", "2g", 0, 0, 0.3369]], "relaxed_in": "r²SCAN", "starting_structure": "a calculated one from the Alexandria database"}, "values": {"log_moment_slope_with_log_volume": 0.4, "hydrostatic_bulk_modulus_GPa": 152}, "ground_state": {"method": "r²SCAN", "program": "dft", "energy_above_hull_meV_per_atom": 18, "magnetic_order": "antiferromagnetic"}, "notes_on_the_results": {"notes": ["With 2% less and more volume (steps of 0.02 in ln V), and the shape and atoms relaxed, in the same magnetic order, the pressure changes by +3.20 and −2.90 GPa, which is a bulk modulus of 152 GPa. Each 1% of volume changes a by 0.36% and c by 0.28%.", "The integral of the spin density's size, which is 0.77 μB per atom, changes by −0.80% when squeezed and by +0.78% when stretched, so d ln m/d ln V is 0.40."]}, "run_times": {"this_property": ["r²SCAN relaxation in a fixed cell, 7 runs (12 atoms, 576 k-points, spin-polarised): from 13 s (3 steps) to 51 s (4 steps) on 16 vCPUs, summing to 3.1 min."]}}